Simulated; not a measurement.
{"formula": "SnPO4", "space_group": "C2/m", "property": "electric field gradients and quadrupole couplings", "method": {"name": "r²SCAN", "program": "dft", "known_error": "In our tests on 74 crystals, 83 quadrupole couplings of various elements lay typically 10% from the measured ones, and within 25% four times in five, though small ones can be far off."}, "notes": ["The gradients are for atoms at rest. Vzz is the tensor's principal value of largest size. A coupling is the size of eQVzz/h, for the isotope's tabulated quadrupole moment Q (Stone, IAEA, INDC(NDS)-0833, 2021). A site's number counts its element's sites in the structure's order.", "Spin–orbit coupling is left out, which can move the gradients at and beside Sn. In our tests it moved some heavy elements' by next to nothing, and Bi's in Bi₂Se₃ by over half.", "The remaining notes are on the crystal's structure and ground state.", "The gap in r²SCAN is typically 20 to 30% too narrow, by our tests."], "structure": {"cell": {"a": 8.092, "b": 5.29, "c": 7.502, "beta": 91.69}, "sites": [["Sn", "2a", 0, 0, 0], ["Sn", "2c", 0, 0, 0.5], ["P", "4i", 0.362, 0, 0.2181], ["O", "4i", 0.2435, 0, 0.0554], ["O", "4i", 0.2872, 0, 0.3994], ["O", "8j", 0.0261, 0.2605, 0.7983]], "relaxed_in": "r²SCAN", "starting_structure": "a calculated one from the Open Quantum Materials Database"}, "values": {"sites": {"Sn1": {"Vzz_1e21_V_per_m2": -5.28, "asymmetry": 0.04}, "Sn2": {"Vzz_1e21_V_per_m2": -9.39, "asymmetry": 0.53}, "P": {"Vzz_1e21_V_per_m2": -3.13, "asymmetry": 0.04}, "O1": {"Vzz_1e21_V_per_m2": 11.9, "asymmetry": 0.44, "Vzz_axis": "at 15° to its shortest bond (to P)", "isotope": "17O", "quadrupole_coupling_size_MHz": 7.34, "highest_NQR_line_MHz": 2.12}, "O2": {"Vzz_1e21_V_per_m2": 8.2, "asymmetry": 0.36, "Vzz_axis": "towards a neighbouring P", "isotope": "17O", "quadrupole_coupling_size_MHz": 5.08, "highest_NQR_line_MHz": 1.49}, "O3": {"Vzz_1e21_V_per_m2": 10.1, "asymmetry": 0.62, "Vzz_axis": "at 16° to its shortest bond (to P)", "isotope": "17O", "quadrupole_coupling_size_MHz": 6.27, "highest_NQR_line_MHz": 1.77}}}, "ground_state": {"method": "r²SCAN", "program": "dft", "energy_above_hull_meV_per_atom": 47, "magnetic_order": "none"}, "notes_on_the_results": {"notes": ["By Löwdin's projections, O1's p orbital along the axis of Vzz holds 1.51 electrons, and the two across it 1.81 each on average; O2's p orbital along the axis of Vzz holds 1.55 electrons, and the two across it 1.77 each on average; O3's p orbital along the axis of Vzz holds 1.53 electrons, and the two across it 1.79 each on average. These counts move charge from anions to cations, so they compare only between sites with like neighbours, and to about 0.03 electron. In our tests such counts followed large changes of a gradient, but not always those of about 10%.", "The remaining notes are on the crystal's structure and ground state.", "The crystal lies 47 meV per atom above another structure of this formula, one built by analogy with a form of PbSnP₂O₈, in space group P2_1/c."]}, "run_times": {"this_property": ["r²SCAN single point with electric field gradients (12 atoms, 256 k-points): 13 s on 4 vCPUs (AMD EPYC).", "r²SCAN single point (12 atoms, 256 k-points): 17 s on 4 vCPUs (AMD EPYC).", "Together these used 2.0 vCPU-minutes."]}}